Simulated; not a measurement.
{"formula": "Ca3Pt3Si", "space_group": "C2/m", "property": "optical response and colour of a metal", "method": {"name": "r²SCAN", "program": "dft", "known_error": "In our tests on 21 metals, its reflectance near 633 nm missed the measured one by 4 percentage points in the median, but by 19 to 28 in copper, TiN and AuAl₂, and in an earlier test by 38 in VN."}, "notes": ["The spectrum is that of independent particles, without local fields or spin–orbit coupling. The free electrons' damping isn't calculated, but taken as 0.1 eV. The transitions between bands are smeared by 0.1 eV, and their lifetimes, which would smooth peaks and dips, are left out.", "A reflectance is a flat surface's at normal incidence, and the colour is that of its mirror reflection in daylight. They and ε are means over polarisations. The film is free-standing and has that mean ε, and the sunlight is AM1.5G. The sphere is far smaller than the wavelength, and a value for a range is a mean over photon energy.", "The lowest plasmon is taken as the first energy at which ε₁ rises through zero with an ε₂ under 2, or under 5 if that zero is sharp. The strongest peak of energy loss can lie far higher. Over 8 eV ε₁ often grazes zero, so the plasmon can be many eV wide, and another zero could have counted. Its energy hasn't been tested against measurement."], "structure": {"cell": {"a": 10.494, "b": 4.244, "c": 14.557, "beta": 110.91}, "sites": [["Ca", "4i", 0.0218, 0, 0.3812], ["Ca", "4i", 0.1021, 0, 0.9245], ["Ca", "4i", 0.2542, 0, 0.2263], ["Pt", "4i", 0.3503, 0, 0.4563], ["Pt", "4i", 0.3848, 0, 0.9202], ["Pt", "4i", 0.4328, 0, 0.7513], ["Si", "4i", 0.2606, 0, 0.5938]], "relaxed_in": "r²SCAN", "starting_structure": "a calculated one from the Alexandria database"}, "values": {"unscreened_plasma_energy_of_free_electrons_eV": 3.36, "least_unscreened_plasma_energy_over_polarisations_eV": 2.27, "polarisation_of_plasmon_and_onset": "in the direction in which the crystal conducts best", "lowest_plasmon_eV": 10.51, "interband_onset_eV": null, "reflectance_percent": {"450 nm": 44, "550 nm": 47, "633 nm": 51, "650 nm": 52}, "permittivity_at_633_nm": {"ε1": -2.8, "ε2": 13}, "interband_ε2": {"0.5 eV": 54, "0.75 eV": 43, "1 eV": 32, "1.25 eV": 21, "1.5 eV": 19, "2 eV": 13, "3 eV": 10, "5 eV": 5.3}, "plasmonic_quality_−ε1/ε2_at_633_nm": 0.21, "colour_CIELAB": {"L*": 74, "a*": 2, "b*": 4, "C*": 4}, "sunlight_absorbed_by_an_opaque_piece_percent": 44, "daylight_through_a_10_nm_film_percent": 36, "width_of_hyperbolic_range_eV": 0.0, "absorption_of_a_small_sphere_in_water_um2_per_um3": {"400 to 700 nm": 22, "700 to 1350 nm": 6.7}, "mean_interband_ε2_from_800_to_2500_nm": 32}, "ground_state": {"method": "r²SCAN", "program": "dft", "energy_above_hull_meV_per_atom": 54, "magnetic_order": "none"}, "notes_on_the_results": {"notes": ["The free electrons' plasma energy is 3.36 eV (4.1 nearly perpendicular to the ab plane, 3.5 along b and 2.3 at 5° from a). The plasmon is given for light polarised in the direction in which the crystal conducts best. That polarisation's ε₁ first rises through zero at 7.72 eV, but with an ε₂ of 2.7 that is too damped to count as a plasmon. With such a loss a zero counts only if its width is under a fifth of its energy, and this one's width is more than that energy. The lowest zero that is sharp, or has little loss, is the plasmon at 10.51 eV.", "For light polarised in the direction in which the crystal conducts best, the ε₂ of the transitions between bands is already over 1 at 0.3 eV, the lowest energy that is looked at, so no onset is given. A clear window, in which it stays under 1 just above the plasmon, is looked for only where the plasmon lies under 5 eV.", "At 633 nm, by axis, ε is −6.7 + 15i at 37° from c, −1.5 + 8.2i along b and 0.00 + 16i at 17° from a. Depending on the polarisation, the reflectance runs from 43 to 59%, a contrast of 16 points.", "The absorption of a small sphere of it in water has no strong, clear peak between 0.5 and 5 eV, but rises to 80 μm² per μm³ by 5 eV. The sphere's plasmon needs ε₁ near −3.5 and a small ε₂.", "From 0.34 eV to 1.95 eV, ε₁ is negative for one polarisation and positive for another, and that is the widest of several such stretches. But to count as hyperbolic it has to be larger in size than ε₂ in both, and no such range is 0.05 eV wide. Within that stretch it comes nearest at 0.68 eV, where ε is −21 + 47i along b and 11 + 35i at 10° from a."]}, "run_times": {"this_property": ["r²SCAN single point with independent-particle optics (14 atoms, 225 k-points, 236 bands, k·p interpolation between the k-points): 1.8 min on 16 vCPUs (AMD EPYC)."]}}